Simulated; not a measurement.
{"property": "XPS core-level shifts at a defect", "host": "monoclinic ZrO₂", "formula": "ZrO2", "space_group": "P2_1/c", "defect": "Ge on a site of Zr next to Si on a site of Zr", "symbol": "Ge_Zr–Si_Zr(-2)", "charge": -2, "series": ["Core-level shifts of Si in monoclinic ZrO₂", "Core-level shifts of Ge in monoclinic ZrO₂", "Core-level shifts of the host's atoms around a guest on a site of Zr next to Si on a site of Zr in monoclinic ZrO₂"], "method": "Every value is calculated by DFT, and not measured, in the plane-wave PAW program VASP 6.6.1. The cell has 144 sites, on a lattice from r²SCAN in our DFT code, with one mean-value k-point, a cutoff of 410 eV, a finer grid for the density than usual and the PAW files Ge_d_GW, O, Si_GW and Zr_sv. The start is the lowest state of this charge in an earlier search of many sites, shapes and spins, in r²SCAN and HSE06. Its relaxation is in the meta-GGA r²SCAN, as a closed shell. That state's bonds, charges and core levels are used to choose at most three atoms, within 5.5 Å of the defect. On that structure, r²SCAN, the screened hybrid HSE06 and the GGA PBEsol give each one's binding energy as the difference of two total energies (ΔSCF), without and with a whole core hole. Its electron leaves the cell, the valence electrons relax, and the atoms and the other core electrons are held. The hole has no spin, and there is no spin–orbit coupling. Such an energy holds a constant of the PAW file, so only its shift is given, from a reference in the same supercell. Our own code aligns each cell with the perfect one by its far atoms' core levels, and takes out the potential of a charged defect's images, as Kumagai and Oba's point charges (Phys. Rev. B 89, 195205) in the crystal's calculated static permittivity. Bader charges are from critic2, with the smooth valence density summed in the whole density's basins, so they can differ from all-electron ones. The warm-ups start from neutral atoms' density, which in a charged cell draws a harmless warning from VASP's mixer (BRMIX).", "definitions": "A positive shift is to a higher binding energy. It's that between two peaks of one sample, with one Fermi level, in the limit of few defects. A defect that moves the Fermi level also moves all the peaks together, which isn't counted. A charged defect's own potential is counted, with no screening by free carriers or by a nearby defect of the other sign. The initial-state part is from the Kohn–Sham core level in the ground state, and the screening part is the rest, which is negative where the electrons screen the hole better than at the reference. The final state is the one that an SCF with a closed shell reached, and there are no satellites, widths or intensities. Few atoms lie beside a dilute defect, so a shift doesn't show that its peak could be seen. A small v is a vacancy.", "lab_check": "This method missed its lab check, whose mark was a mean miss of 25%. On 36 shifts of a host's atom with one or two known bonds changed, r²SCAN's mean miss was 0.63 eV, or 56% of the measured shifts' mean size (59% in HSE06 and 52% in PBEsol). Of the 34 that were measured at 0.3 eV or more, it gave 33 the right sign and 1 almost no shift, but it gave the smaller shift of Si–H in silicon the wrong sign. All are lines of O, C, Si, Ge or As, so no metal's line was checked, and none was measured at a lone defect in a bulk crystal. They are of the same bond at a surface, at an interface or in a film, where its strain, screening and charge differ. Our shift was too large in 13 of the 14 where our defect was charged (mostly O–H), and too small in 15 of the 22 where it was neutral. On 6 shifts between two forms of a guest, mostly in heavily doped or implanted samples, r²SCAN's mean miss was 2.55 eV (89%), with every sign right. Most of that miss is from two shifts in SiO₂ between forms of opposite charge, which it made about 2.5 times too large.", "known_error": "In our tests in r²SCAN, a cell about twice as large moved 35 shifts at 16 charged defects by a mean 0.02 eV (1.5% of their mean size) and at most 0.08, and 12 shifts at 6 neutral ones by a mean 0.04 eV (6%) and at most 0.15, at a deep defect in silicon. A cutoff of 600 eV with harder PAW files for the light elements moved 20 shifts by a mean 0.01 eV (0.7%). Like atoms' core levels in the perfect cells differ by up to 0.04 eV, and mostly by under 0.01, so a shift of under 0.1 eV means little. Searching 61 defects again, with three times the random moves, found a lower state at 7 of their 183 stable charges (4%).", "notes": ["In our tests on a few gas molecules, the frozen core of this PAW file for Si made Si 2p shifts about 10% larger than all-electron ΔSCF's in PySCF with bonds to F or Cl, and about 20% with bonds to O."], "lines": [{"line": "Si 2p", "atom": "Si1", "which": "the defect's own Si", "neighbours_in_r²SCAN": "4 O at 1.62 to 1.69 Å", "Bader_charge_in_r²SCAN_e": 3.18, "against": "the line of Si_Zr(0) in the same crystal", "shift_eV": {"r²SCAN": -0.76, "HSE06": -0.79, "PBEsol": -0.72}, "agreement_between_methods": "The three methods agree on the sign. They span 0.07 eV, or 9% of their mean size.", "parts_in_r²SCAN_eV": {"initial_state": -0.74, "screening": -0.02}, "alignment_and_images_included_in_r²SCAN_eV": -0.37, "reference_sites_in_r²SCAN": [{"neighbours": "4 O at 1.64 to 1.71 Å", "Bader_charge_e": 3.17}]}, {"line": "Ge 2p", "atom": "Ge2", "which": "the defect's own Ge", "neighbours_in_r²SCAN": "3 O at 1.89 to 2.32 Å", "Bader_charge_in_r²SCAN_e": 1.41, "against": "the line of Ge_Zr(0) in the same crystal", "shift_eV": {"r²SCAN": -1.68, "HSE06": -1.72, "PBEsol": -1.52}, "agreement_between_methods": "The three methods agree on the sign. They span 0.20 eV, or 12% of their mean size.", "parts_in_r²SCAN_eV": {"initial_state": -1.78, "screening": 0.1}, "alignment_and_images_included_in_r²SCAN_eV": -0.34, "reference_sites_in_r²SCAN": [{"neighbours": "6 O at 1.86 to 2.18 Å", "Bader_charge_e": 2.47}]}, {"line": "O 1s", "atom": "O3", "which": "the O whose bonds the defect changes most, or one of several such, which is on or near a site of its own, 1.6 Å from the nearest part of the defect", "neighbours_in_r²SCAN": "1 Si at 1.62 Å and 1 Zr at 2.23 Å", "Bader_charge_in_r²SCAN_e": -1.5, "against": "the line of O on the same kind of site in the perfect crystal", "shift_eV": {"r²SCAN": -0.04, "HSE06": -0.06, "PBEsol": -0.05}, "shift_from_the_mean_line_of_all_its_sites_eV": {"r²SCAN": -0.26, "HSE06": -0.31, "PBEsol": -0.28}, "agreement_between_methods": "The three methods agree that it's within 0.1 eV of zero. They span 0.02 eV.", "parts_in_r²SCAN_eV": {"initial_state": -0.36, "screening": 0.32}, "alignment_and_images_included_in_r²SCAN_eV": -0.44, "reference_sites_in_r²SCAN": [{"share": 0.5, "neighbours": "4 Zr at 2.15 to 2.27 Å", "Bader_charge_e": -1.36, "shift_from_the_mean_eV": 0.22}, {"is_this_atom's": true, "share": 0.5, "neighbours": "3 Zr at 2.05 to 2.16 Å", "Bader_charge_e": -1.3, "shift_from_the_mean_eV": -0.22}]}], "structure_in_r²SCAN": {"shape": "One Si lies 0.82 Å from a 7-fold site of Zr, with 4 O at 1.62 to 1.69 Å. One Ge lies 0.37 Å from a 7-fold site of Zr, with 3 O at 1.89 to 2.32 Å. Those two atoms are 3.87 Å apart.", "largest_force_eV_per_Å": 0.03, "triplet_above_the_closed_shell_at_this_structure_and_k_point_eV": 2.98, "nearest_and_most_shifted_atoms": {"columns": "atom, x, y and z (Å from the defect's middle), Bader charge (e), and initial-state shift (eV; Ge 2p, O 1s, Si 2p and Zr 3d) from its own site in the perfect crystal, or for one of the defect's own atoms from its reference", "rows": ["Si1 -1.051 -1.545 0.493 +3.18 -0.74", "Ge2 1.051 1.546 -0.492 +1.41 -1.78", "O3 -0.189 -0.177 0.458 -1.50 -0.36", "O4 -0.424 -2.564 -0.620 -1.51 +0.23", "O5 -0.474 -2.050 1.967 -1.49 +0.16", "O6 -2.641 -1.993 0.859 -1.53 +0.29", "O7 -0.432 2.686 -0.733 -1.32 -0.13", "O8 0.597 0.882 -2.290 -1.31 -0.15", "O9 2.566 3.207 -1.653 -1.32 -0.49", "O10 2.170 3.199 1.162 -1.31 -0.70", "O11 3.144 0.335 -1.524 -1.33 -0.76", "O12 2.650 0.380 1.423 -1.31 -0.62", "Zr13 1.045 -0.554 2.279 +2.64 -0.28", "O14 -2.742 0.689 1.344 -1.30 -0.69", "O15 -2.760 -2.218 -1.799 -1.31 -0.81", "Zr16 -1.939 -3.298 2.735 +2.65 -0.15", "O17 -2.266 0.542 -1.502 -1.30 -0.89", "Zr18 -3.300 -0.587 -2.986 +2.65 -0.48"]}, "references": {"Ge_Zr(0)": "One Ge lies on a 7-fold site of Zr, with 6 O at 1.86 to 2.18 Å.", "Si_Zr(0)": "One Si lies 0.74 Å from a 7-fold site of Zr, with 4 O at 1.64 to 1.71 Å."}, "primitive_cell_Å": ["5.1534 0.0000 -0.0098", "0.0000 5.2249 0.0000", "-0.8617 0.0000 5.2606"], "supercell_matrix": [[-1, -2, -1], [1, -2, 1], [-2, 1, 1]], "nearest_image_Å": 12.5}, "run_times": ["r²SCAN relaxation in VASP, with core levels and a triplet's single point, 3 runs (144 atoms): 1,056 to 2,057 s each on 16 vCPUs (AMD EPYC).", "r²SCAN relaxation of the perfect cell in VASP, with core levels (144 atoms): 244 s on 16 vCPUs (Intel Xeon).", "r²SCAN single point in VASP, and its Bader charges in critic2, 4 runs (144 atoms): 326 to 491 s each on 16 vCPUs (AMD EPYC, Intel Xeon).", "r²SCAN single points without a core hole and with each, in VASP, from a semilocal warm-up, 4 runs (144 atoms): 300 to 795 s each on 16 vCPUs (AMD EPYC, Intel Xeon).", "HSE06 single point without a core hole, in VASP, from a semilocal warm-up, 4 runs (144 atoms): 681 to 1,150 s each on 16 vCPUs (AMD EPYC, Intel Xeon).", "HSE06 single point with a core hole, in VASP, from a semilocal warm-up, 7 runs (144 atoms): 781 to 1,533 s each on 16 vCPUs (AMD EPYC, Intel Xeon).", "PBEsol single points without a core hole and with each, in VASP, from a semilocal warm-up, 4 runs (144 atoms): 304 to 615 s each on 16 vCPUs (AMD EPYC, Intel Xeon).", "PBEsol single point without a core hole, in VASP, from a semilocal warm-up (144 atoms): 203 s on 16 vCPUs (AMD EPYC)."]}